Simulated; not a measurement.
{"formula": "Hf4AuSiC2", "space_group": "P-6m2", "property": "optical response and colour of a metal", "method": {"name": "r²SCAN", "program": "dft", "known_error": "In our tests on 21 metals, its reflectance near 633 nm missed the measured one by 4 percentage points in the median, but by 19 to 28 in copper, TiN and AuAl₂, and in an earlier test by 38 in VN."}, "notes": ["The spectrum is that of independent particles, without local fields or spin–orbit coupling. The free electrons' damping isn't calculated, but taken as 0.1 eV. The transitions between bands are smeared by 0.1 eV, and their lifetimes, which would smooth peaks and dips, are left out.", "A reflectance is a flat surface's at normal incidence, and the colour is that of its mirror reflection in daylight. They and ε are means over polarisations. The film is free-standing and has that mean ε, and the sunlight is AM1.5G. The sphere is far smaller than the wavelength, and a value for a range is a mean over photon energy. The dip is the lowest clear local minimum from 390 to 750 nm, and its place is only rough.", "The lowest plasmon is taken as the first energy at which ε₁ rises through zero with an ε₂ under 2, or under 5 if that zero is sharp. The strongest peak of energy loss can lie far higher. Over 8 eV ε₁ often grazes zero, so the plasmon can be many eV wide, and another zero could have counted. Its energy hasn't been tested against measurement."], "structure": {"cell": {"a": 3.281, "c": 13.671}, "sites": [["Hf", "2g", 0, 0, 0.3491], ["Hf", "2h", "1/3", "2/3", 0.1631], ["Au", "1a", 0, 0, 0], ["Si", "1d", "1/3", "2/3", 0.5], ["C", "2i", "2/3", "1/3", 0.2567]], "relaxed_in": "r²SCAN", "starting_structure": "a calculated one from the Open Quantum Materials Database"}, "values": {"unscreened_plasma_energy_of_free_electrons_eV": 3.58, "least_unscreened_plasma_energy_over_polarisations_eV": 2.28, "polarisation_of_plasmon_and_onset": "across c", "lowest_plasmon_eV": 16.44, "interband_onset_eV": null, "reflectance_percent": {"450 nm": 46, "550 nm": 48, "633 nm": 45, "650 nm": 46}, "permittivity_at_633_nm": {"ε1": 2.3, "ε2": 13}, "dip_in_reflectance": {"wavelength_nm": 610, "reflectance_percent": 44}, "interband_ε2": {"0.5 eV": 48, "0.75 eV": 51, "1 eV": 47, "1.25 eV": 32, "1.5 eV": 17, "2 eV": 13, "3 eV": 12, "5 eV": 8.4}, "colour_CIELAB": {"L*": 74, "a*": -5, "b*": 0, "C*": 5}, "sunlight_absorbed_by_an_opaque_piece_percent": 44, "daylight_through_a_10_nm_film_percent": 27, "width_of_hyperbolic_range_eV": 0.0, "absorption_of_a_small_sphere_in_water_um2_per_um3": {"400 to 700 nm": 16, "700 to 1350 nm": 6.6}, "mean_interband_ε2_from_800_to_2500_nm": 39}, "ground_state": {"method": "r²SCAN", "program": "dft", "energy_above_hull_meV_per_atom": 99, "magnetic_order": "none"}, "notes_on_the_results": {"notes": ["The free electrons' plasma energy is 3.58 eV (4.1 across c and 2.3 along c). The plasmon is given for light polarised across c, where the crystal conducts best. That polarisation's ε₁ first rises through zero at 0.64 eV, but with an ε₂ of 43 that is too damped to count as a plasmon. The lowest zero that is sharp, or has little loss, is the plasmon at 16.44 eV.", "Up to 8 eV, the mean ε₂ of the transitions between bands has local peaks of 18 at 2.3 eV and 8.6 at 7.0 eV. For light polarised across c, the ε₂ of the transitions between bands is already over 1 at 0.3 eV, the lowest energy that is looked at, so no onset is given. A clear window, in which it stays under 1 just above the plasmon, is looked for only where the plasmon lies under 5 eV.", "At 633 nm, depending on the polarisation, it reflects 48% across c and 39% along c, a contrast of 8 points by the unrounded values.", "The absorption of a small sphere of it in water has no strong, clear peak between 0.5 and 5 eV, but rises to 47 μm² per μm³ by 5 eV. The sphere's plasmon needs ε₁ near −3.5 and a small ε₂.", "From 5.06 eV to 6.17 eV, ε₁ is negative for one polarisation and positive for another, and that is the widest of several such stretches. But to count as hyperbolic it has to be larger in size than ε₂ in both, and no such range is 0.05 eV wide. Within that stretch it comes nearest at 5.96 eV, where ε is −1.6 + 6.1i across c and 4.0 + 9.4i along c."]}, "run_times": {"this_property": ["r²SCAN single point with independent-particle optics (8 atoms, 676 k-points, 127 bands, k·p interpolation between the k-points): 97 s on 4 vCPUs (Intel Xeon)."]}}